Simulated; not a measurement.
{"formula": "CaCu2Al", "space_group": "P6_3/mmc", "property": "relaxed structure and formation energy", "method": {"name": "r²SCAN", "program": "dft", "known_error": "On alloys and other crystals with few anions or none in our tests, it missed measured formation enthalpies by 0.05 eV per atom and volumes by 1.5% on average. Its competing phases and elements may have used any of our builds. Put on one zero, their energies agreed within 0.13 meV per atom in nine of ten, but about one magnetic run in fifty ended in another state."}, "notes": ["A learned potential took the relaxation's first steps, and DFT finished it. No distortion of lower symmetry was looked for, except any that an order of spins or orbitals brings, so the crystal may be unstable against one.", "The hull is built from a list of measured and predicted phases of these elements, in the same method. Most of those were relaxed by a learned potential and then loosely by DFT, which in a few left the potential's cell as it was.", "In our tests the cohesive energies of 22 transition metals missed by 0.4 eV per atom on average, and a compound carries its elements' errors in proportion.", "The states at the Fermi level are averaged over about 0.1 eV.", "The formation energy is relative to fcc Ca, fcc Cu and fcc Al.", "Our list of phases has no other structure of this formula, so none was compared."], "values": {"formation_energy_eV_per_atom": -0.279, "energy_above_hull_meV_per_atom": 0, "cohesive_energy_eV_per_atom": 3.65, "band_gap_eV": 0.0, "states_at_fermi_level_per_eV_per_atom": 0.39, "unenhanced_sommerfeld_coefficient_mJ_per_K2_per_mol_of_atoms": 0.91, "density_g_per_cm3": 4.2, "volume_Å3_per_atom": 19.21, "magnetic_order": "none", "dimensions_of_bonding": 3, "is_polar": false, "nearest_neighbours_Å": {"Cu–Al": 2.46, "Ca–Cu": 2.87}, "neighbours": {"Ca": "8 Cu (2 at 2.87 and 6 at 3.23 Å, the nearest two 180° apart) and 6 Al at 3.49 Å", "Cu": "3 Al at 2.46 Å, 3 Cu at 2.55 Å and 4 Ca (1 at 2.87 and 3 at 3.23 Å)", "Al": "6 Cu at 2.46 Å and 6 Ca at 3.49 Å [distorted icosahedron]"}, "lowest_mixture_of_other_formulas": [{"formula": "Ca3Cu4Al2", "space_group": "C2/m", "share_of_atoms": 0.6, "formation_energy_eV_per_atom": -0.261, "structure_is_from": "Alexandria"}, {"formula": "CaCu4Al", "space_group": "Cmmm", "share_of_atoms": 0.2, "formation_energy_eV_per_atom": -0.211, "structure_is_by_analogy": true}, {"formula": "CaCu6Al5", "space_group": "Fddd", "share_of_atoms": 0.2, "formation_energy_eV_per_atom": -0.342, "structure_is_by_analogy": true}], "energy_above_that_mixture_meV_per_atom": -12}, "structure": {"cell": {"a": 4.215, "c": 9.99}, "sites": [["Ca", "2c", "1/3", "2/3", 0.25], ["Cu", "4f", "1/3", "2/3", 0.5375], ["Al", "2a", 0, 0, 0]], "relaxed_in": "r²SCAN", "before_relaxation": {"source": "a calculated one from the Alexandria database", "space_group": "P6_3/mmc", "cell": {"a": 4.25, "c": 9.973}, "sites": [["Ca", "2c", "1/3", "2/3", 0.25], ["Cu", "4f", "1/3", "2/3", 0.5418], ["Al", "2a", 0, 0, 0]]}}, "notes_on_the_results": {"notes": ["The relaxed crystal is itself among the listed phases, one from Alexandria.", "No lower state came from starting with parallel spins."]}, "run_times": {"relaxation_and_ground_state": ["The learned potential PET-MAD, first guess at the structure, which DFT may not use (8 atoms): 18 s on 4 vCPUs (AMD EPYC).", "r²SCAN single point, 5 runs (8 atoms): from 6 s (324 k-points, light settings) to 17 s (324 k-points, spin-polarised, light settings) on 4 vCPUs, summing to 61 s.", "r²SCAN relaxation (8 atoms, 324 k-points, 5 steps): 8 s on 4 vCPUs (AMD EPYC 9R45).", "r²SCAN single point with band energies (8 atoms, 400 k-points, bands at 138 k-points): 25 s on 4 vCPUs (Intel Xeon).", "Together these used 7.5 vCPU-minutes."]}}